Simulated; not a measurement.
{"formula": "ZrAu", "space_group": "P4/mmm", "property": "magnetic ground state among collinear orders", "method": {"name": "r²SCAN", "program": "dft", "known_error": "On metals with no moment on V to Ni or in an f shell in our tests, it told rightly whether a magnet has a net moment or is an antiferromagnet in 4 of 7, gave moments to 7 of 18 that have no magnetic order, and made weak magnets' moments several times too large. Its competing phases and elements may have used any of our builds. Put on one zero, their energies agreed within 0.13 meV per atom in nine of ten, but about one magnetic run in fifty ended in another state."}, "notes": ["The moments are spins alone, and a site's is that within a sphere whose radius is about 0.4 of its atom's shortest bond."], "caution": "Some of these results are doubtful; see the notes after them.", "structure": {"cell": {"a": 3.117, "c": 4.046}, "sites": [["Zr", "1a", 0, 0, 0], ["Au", "1d", 0.5, 0.5, 0.5]], "relaxed_in": "r²SCAN", "starting_structure": "a calculated one from the Materials Project"}, "values": {"magnetic_order": "antiferromagnetic", "kind_of_order_is_decided_in_this_method": true, "net_moment_μB_per_formula_unit": 0.0, "site_moments_μB": {"Zr": [0.39, -0.39]}, "with_spin_orbit": {"sizes_of_spin_moments_μB": {"Zr": 0.44}}, "without_it_on_the_same_k_points": {"sizes_of_spin_moments_μB": {"Zr": 0.43}}, "list_of_orders": [{"order": "the ground state's order (spins opposed in all of the Zr–Zr pairs at 4.06 Å)", "energy_meV_per_magnetic_atom": -6.4}, {"order": "no moments", "energy_meV_per_magnetic_atom": 0}]}, "ground_state": {"method": "r²SCAN", "program": "dft", "energy_above_hull_meV_per_atom": 76}, "notes_on_the_results": {"notes": ["The values with spin–orbit coupling rest on a further run, with no atom moved and the spins started along c. All the others leave it out. A first run with the coupling lost most or all of the spin moments, or their order, so the values with it are from a repeat, which started from larger moments and ended lower in energy.", "By their coarse meshes of k-points, the list's energies can be several meV off.", "The crystal lies 76 meV per atom above another structure of this formula, one built by analogy with a form of ZrAg, in space group P4/nmm.", "Spins are parallel out to 3.12 Å, and opposed in all of the Zr–Zr pairs at 4.05 Å and in none at 4.41 Å. The spins form alternating (001) layers, 4.0 Å apart. DFT often gives a metal weak moments that the real one lacks, so this one's may not be real.", "This is the lowest state found from eight collinear starts. The list's distances and energies, per Zr, are from rougher runs with fewer k-points, on the structure relaxed from parallel spins. With the two compared states relaxed and with the full k-points, this state lies 10.4 meV per Zr below the state without moments."]}}